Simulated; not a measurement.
{"formula": "CaAgBi", "space_group": "P-62m", "property": "relaxed structure and formation energy", "method": {"name": "r²SCAN+rVV10", "program": "dft"}, "notes": ["A learned potential took the relaxation's first steps, and DFT finished it. No distortion of lower symmetry was looked for, except any that an order of spins or orbitals brings, so the crystal may be unstable against one.", "The values with spin–orbit coupling rest on a further run, with no atom moved. All the others leave it out. In our tests on four compounds of Pb, formation energies lay 0.12 eV per atom below measured enthalpies on average without the coupling, and 0.03 below with it.", "The hull is built from a list of measured and predicted phases of these elements, in the same method. Most of those were relaxed by a learned potential and then loosely by DFT, which in a few left the potential's cell as it was.", "In our tests the cohesive energies of 22 transition metals missed by 0.4 eV per atom on average, and a compound carries its elements' errors in proportion.", "Without spin–orbit coupling, which lowers free atoms of Tl, Pb, Bi and Po, the cohesive energy is too high.", "A label such as Bi1 counts that element's sites, in the structure's order.", "The formation energy is relative to fcc Ca, fcc Ag and rhombohedral Bi."], "caution": "Some of these results are doubtful; see the notes after them.", "values": {"formation_energy_eV_per_atom": -0.65, "energy_above_hull_meV_per_atom": 0, "cohesive_energy_eV_per_atom": 3.29, "band_gap_eV": 0.0, "states_at_fermi_level_per_eV_per_atom": 0.005, "unenhanced_sommerfeld_coefficient_mJ_per_K2_per_mol_of_atoms": 0.012, "density_g_per_cm3": 7.63, "volume_Å3_per_atom": 25.9, "magnetic_order": "none", "formation_energy_with_spin_orbit_eV_per_atom": -0.627, "band_gap_with_spin_orbit_eV": 0.0, "states_at_fermi_level_with_spin_orbit_per_eV_per_atom": 0.01, "dimensions_of_bonding": 3, "is_polar": false, "nearest_neighbours_Å": {"Ag–Bi": 2.94, "Ca–Bi": 3.22}, "neighbours": {"Ca": "5 Bi (1 at 3.22 and 4 at 3.25 Å), 6 Ag (2 at 3.44 and 4 at 3.63 Å) and 4 Ca at 3.96 Å", "Ag": "4 Bi (2 at 2.94 and 2 at 2.97 Å), 2 Ag at 3.24 Å and 6 Ca (2 at 3.44 and 4 at 3.63 Å)", "Bi1": "6 Ag at 2.97 Å and 3 Ca at 3.22 Å", "Bi2": "3 Ag at 2.94 Å and 6 Ca at 3.25 Å"}, "lowest_mixture_of_other_formulas": [{"formula": "Ca11Bi10", "space_group": "I4/mmm", "share_of_atoms": 0.583, "formation_energy_eV_per_atom": -0.98, "structure_is_from": "the Materials Project"}, {"formula": "Ag", "share_of_atoms": 0.333}, {"formula": "CaBi2", "space_group": "Cmcm", "share_of_atoms": 0.083, "formation_energy_eV_per_atom": -0.641, "structure_is_from": "the Materials Project"}], "energy_above_that_mixture_meV_per_atom": -25}, "structure": {"cell": {"a": 7.636, "c": 4.616}, "sites": [["Ca", "3f", 0.4212, 0, 0], ["Ag", "3g", 0.7552, 0, 0.5], ["Bi", "1a", 0, 0, 0], ["Bi", "2d", "1/3", "2/3", 0.5]], "relaxed_in": "r²SCAN+rVV10", "before_relaxation": {"source": "a calculated one from the Open Quantum Materials Database", "space_group": "P-62m", "cell": {"a": 7.685, "c": 4.655}, "sites": [["Ca", "3f", 0.4219, 0, 0], ["Ag", "3g", 0.7543, 0, 0.5], ["Bi", "1a", 0, 0, 0], ["Bi", "2d", "1/3", "2/3", 0.5]]}}, "notes_on_the_results": {"notes": ["The states at the Fermi level are averaged over about 0.1 eV. The mesh of k-points doesn't resolve so few, so they and the Sommerfeld coefficient are only rough.", "Another structure of this formula, one from the Materials Project in space group P6_3mc, is level with the crystal, and has nearly the same volume.", "The relaxed crystal is itself among the listed phases, one built by analogy with a form of CaAgAs.", "No moments survive from a start with parallel spins.", "Any gap is under 0.05 eV, as the valence and conduction bands touch or nearly do. They are at most 0.01 eV apart.", "With spin–orbit coupling it has no gap, as the valence and conduction bands touch. Without it there is none, as they touch.", "Its bands, in r²SCAN+rVV10, touch or overlap only slightly, and that functional can close a real gap."], "on_the_method": {"known_error": "On compounds with a large volume per atom in our tests, it missed measured formation enthalpies by 0.06 eV per atom and volumes by 1.7% on average. Its competing phases and elements may have used any of our builds. Put on one zero, their energies agreed within 0.13 meV per atom in nine of ten, but about one magnetic run in fifty ended in another state."}}, "run_times": {"relaxation_and_ground_state": ["The learned potential PET-MAD, first guess at the structure, which DFT may not use (9 atoms): 14 s on 4 vCPUs (AMD EPYC).", "r²SCAN+rVV10 single point, 3 runs (9 atoms): from 10 s (288 k-points) to 15 s (200 k-points) on 4 vCPUs (AMD EPYC), summing to 36 s.", "r²SCAN+rVV10 relaxation (9 atoms, 112 k-points, 4 steps): 10 s on 4 vCPUs (AMD EPYC).", "r²SCAN+rVV10 single point with band energies, 2 runs (9 atoms, 112 k-points): 12 s (bands at 77 k-points) and 15 s (bands at 298 k-points) on 16 vCPUs (AMD EPYC).", "r²SCAN+rVV10 single point with band energies, 4 runs (9 atoms, 112 k-points): from 8 s (bands at 15 k-points) to 17 s (bands at 22 k-points) on 4 vCPUs (AMD EPYC), summing to 49 s.", "r²SCAN+rVV10 single point with density of states (9 atoms, 112 k-points, 896-point k-mesh for the density of states): 12 s on 16 vCPUs (AMD EPYC).", "r²SCAN+rVV10+SOC single point with density of states (9 atoms, 112 k-points, 896-point k-mesh for the density of states): 19 s on 16 vCPUs (AMD EPYC).", "r²SCAN+rVV10+SOC single point with band energies (9 atoms, 112 k-points, bands at 9 k-points): 12 s on 16 vCPUs (AMD EPYC).", "Together these used 26 vCPU-minutes."]}}